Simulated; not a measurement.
{"formula": "C14H10", "space_group": "P2_1", "property": "spin–orbit splittings at the band edges", "method": {"name": "r²SCAN with spin–orbit coupling", "program": "dft", "known_error": "In our tests on 11 semiconductors with no atom heavier than tellurium, r²SCAN's split-off energies were typically 5% under the measured ones (in Carrier and Wei, arXiv:cond-mat/0403409), while its gaps are usually too narrow, and its spin splittings have had only one test against measurement (Sakano et al., arXiv:1205.3005)."}, "notes": ["The bands, and so the gap, were made self-consistent with spin–orbit coupling, with no atom moved.", "Coordinates of k are in the reciprocal axes of the conventional cell.", "The remaining notes are on the crystal's structure and ground state.", "In a crystal of molecules, the gap in r²SCAN+rVV10 was typically 35 to 45% narrower than by G₀W₀ in our tests."], "structure": {"cell": {"a": 8.275, "b": 5.921, "c": 9.253, "beta": 96.74}, "sites": [["C", "2a", 0.0317, -0.009, 0.2318], ["C", "2a", 0.0714, 0.1604, 0.1362], ["C", "2a", 0.0906, 0, 0.3776], ["C", "2a", 0.1671, 0.3393, 0.189], ["C", "2a", 0.19, 0.1792, 0.4346], ["C", "2a", 0.2263, 0.3539, 0.3377], ["C", "2a", 0.2299, 0.0259, 0.6896], ["C", "2a", 0.2548, 0.1941, 0.5867], ["C", "2a", 0.2952, 0.0464, 0.8333], ["C", "2a", 0.322, 0.5425, 0.3916], ["C", "2a", 0.3484, 0.3869, 0.6353], ["C", "2a", 0.3795, 0.5594, 0.5346], ["C", "2a", 0.3871, 0.2374, 0.8806], ["C", "2a", 0.4126, 0.4048, 0.7826], ["H", "2a", 0.0267, 0.1505, 0.0214], ["H", "2a", 0.046, 0.3517, 0.8079], ["H", "2a", 0.0591, 0.8656, 0.4483], ["H", "2a", 0.1589, 0.8768, 0.6569], ["H", "2a", 0.199, 0.4726, 0.1169], ["H", "2a", 0.2733, 0.9147, 0.9102], ["H", "2a", 0.3477, 0.673, 0.3154], ["H", "2a", 0.4366, 0.2542, 0.9938], ["H", "2a", 0.451, 0.7044, 0.575], ["H", "2a", 0.4847, 0.553, 0.8161]], "relaxed_in": "r²SCAN+rVV10", "starting_structure": "a measured one from the Crystallography Open Database"}, "values": {"r²SCAN_gap_without_the_coupling_eV": 2.97, "r²SCAN_gap_with_the_coupling_eV": 2.97, "valence_top_at": "zone-boundary point k = (0, 0, 0.5)", "conduction_bottom_at": "zone-boundary point k = (0, 0, 0.5)", "valence_spin_splitting_meV": 0, "valence_spin_splitting_coefficient_α_eV_Å": "under 0.05", "conduction_spin_splitting_meV": 0, "conduction_spin_splitting_coefficient_α_eV_Å": "under 0.05"}, "ground_state": {"method": "r²SCAN+rVV10", "program": "dft", "energy_above_hull_meV_per_atom": 138, "magnetic_order": "none"}, "notes_on_the_results": {"notes": ["Without the coupling, neither edge is a threefold level that lies clear of the other bands, so no split-off energy is given.", "Spins at the valence edge: the band's two branches lie within 1 meV of each other. Near the zone-boundary point k = (0, 0, 0.5) they have no splitting that is linear in k, or one with a coefficient under 0.05 eV Å.", "Spins at the conduction edge: the band's two branches lie within 1 meV of each other. Near the zone-boundary point k = (0, 0, 0.5) they have no splitting that is linear in k, or one with a coefficient under 0.05 eV Å.", "The remaining notes are on the crystal's structure and ground state.", "Its volume ends 7% smaller than in the measured structure from which it began. The calculation leaves out thermal and zero-point expansion."]}, "run_times": {"this_property": ["r²SCAN single point, 2 runs (48 atoms): 10 s (24 k-points) and 15 s (96 k-points) on 16 vCPUs (AMD EPYC).", "r²SCAN single point with band energies, 2 runs (48 atoms, 24 k-points): 10 s (bands at 17 k-points) and 20 s (bands at 73 k-points) on 16 vCPUs (AMD EPYC).", "r²SCAN+SOC single point with band energies (48 atoms, 24 k-points, with a search for the band edges over many further k-points): 71 s on 16 vCPUs (AMD EPYC).", "Together these used 34 vCPU-minutes."]}}